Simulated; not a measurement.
{"formula": "SrTe3O8", "space_group": "P4_2/m", "property": "surface energy and band edges", "of": {"face": "(1 0 0)", "terminations": ["O, with Te at 0.19 Å beneath it as cut", "O, with 2 O at 0.60 Å beneath it as cut"]}, "method": {"name": "r²SCAN on a slab", "program": "dft"}, "notes": ["The cut breaks 8.6 Sr–O (2.81 to 3.11 Å) and 4.3 Te–O (1.93 to 2.19 Å) bonds per nm², for the two new faces together.", "The slab's two sides differ, so its energy and stress are their means, and any pair of numbers is in the order of the terminations.", "The slab is bare and stoichiometric. A learned potential (PET-OMat) chose its cut.", "The values leave out spin–orbit coupling.", "The remaining notes are on the crystal's structure and ground state.", "The gap in r²SCAN is typically 20 to 30% too narrow, by our tests."], "caution": "Some of these results are doubtful; see the notes after them.", "values": {"mean_surface_energy_J_per_m2": null, "ionisation_energy_eV": null, "electron_affinity_eV": null}, "structure": {"cell": {"a": 6.87, "c": 6.776}, "sites": [["Sr", "2e", 0, 0, 0.25], ["Te", "2c", 0, 0.5, 0], ["Te", "4j", 0.436, 0.2169, 0], ["O", "4j", 0.119, 0.2453, 0], ["O", "4j", 0.3231, 0.9541, 0], ["O", "8k", 0.1852, 0.5901, 0.1947]], "relaxed_in": "r²SCAN", "starting_structure": "a measured one from the Crystallography Open Database", "slab": {"atoms": 72, "thickness_A": 20.6, "surface_cell": {"a": 6.78, "b": 6.87, "gamma": 90.0}}}, "ground_state": {"method": "r²SCAN", "program": "dft", "energy_above_hull_meV_per_atom": 0, "magnetic_order": "none"}, "notes_on_the_results": {"notes": ["As cut, the slab has an electric field inside, from a polar cut or from charge that passes between its sides, and it wasn't relaxed. Another termination of this face needn't have one. Such a field tilts a slab's levels, and makes its energy depend on its thickness. So its figures are unreliable, and none is given as a value."], "on_the_method": {"known_error": "None applies, since it gives no value."}}, "run_times": {"this_property": ["The learned potential PET-OMat, first guess at the structure, which DFT may not use (24 atoms): 14 s on 4 vCPUs (Intel Xeon).", "The learned potential PET-OMat, screening and relaxations of candidate slabs, 3 runs (at most 128 atoms): from 2.2 min (1 face) to 18 min (13 faces) on 16 vCPUs (AMD EPYC), summing to 26 min.", "r²SCAN relaxation in a fixed cell (96 atoms, 4 k-points, cell with vacuum, 9 steps): 1.7 min on 16 vCPUs (AMD EPYC).", "r²SCAN relaxation in a fixed cell (72 atoms, 6 k-points, cell with vacuum, 8 steps): 4 s on one H100 GPU.", "r²SCAN single point, 5 runs: from 24 s (24 atoms, 45 k-points) to 3.8 min (96 atoms, 6 k-points, cell with vacuum) on 4 vCPUs, summing to 7.9 min.", "r²SCAN relaxation in a fixed cell, 4 runs (cell with vacuum): from 63 s (96 atoms, 6 k-points, 9 steps) to 2.8 min (144 atoms, 6 k-points, 10 steps) on 16 vCPUs (AMD EPYC), summing to 7.7 min.", "r²SCAN single point, 12 runs: from 18 s (72 atoms, 4 k-points, cell with vacuum) to 7.8 min (144 atoms, 32 k-points, cell with vacuum) on 16 vCPUs (AMD EPYC), summing to 19 min.", "r²SCAN single point, 2 runs: 13 s (24 atoms, 36 k-points) and 32 s (48 atoms, 24 k-points) on 4 vCPUs (AMD EPYC).", "r²SCAN single point with band energies, 3 runs (cell with vacuum): from 1.8 min (120 atoms, 9 k-points, bands at 17 k-points) to 4.1 min (144 atoms, 6 k-points, bands at 14 k-points) on 16 vCPUs, summing to 9.5 min.", "r²SCAN single point with band energies, 2 runs (24 atoms, bands at 1 k-point): 9 s (3×3×3 k-mesh) and 10 s (36 k-points) on 4 vCPUs (AMD EPYC).", "HSE06 single point with band energies (24 atoms, 36 k-points, bands at 1 k-point): 28 s on 16 vCPUs (AMD EPYC).", "HSE06 single point, 3 runs (cell with vacuum): from 93 s (72 atoms, 4 k-points) to 4.5 min (96 atoms, 4 k-points) on 16 vCPUs, summing to 7.7 min.", "Together these used 20 vCPU-hours and 4 s of an H100.", "These runs were for 4 cuts of its faces together."]}}